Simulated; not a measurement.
{"formula": "KEuGeS4", "space_group": "P2_1", "property": "the optical frequencies, with the atoms that move in each", "method": {"name": "lattice dynamics at Γ, starting from the crystal as relaxed in BLYP", "program": "our DFT code", "run_in": "BLYP", "as_run": ["Our DFT code calculated the vibrations at Γ by perturbation theory in BLYP, for the relaxed crystal, in its magnetic order."], "in_general": "The harmonic frequencies at the zone centre of the primitive cell are calculated in the ground state's own method and magnetic order, for a metal or an insulator. They leave out the longitudinal shift, anharmonicity and the rest of the zone, so they can't show that a crystal is stable. Against 15 or more crystals' measurements, r²SCAN's and HSE06's highest frequency was typically 2 or 3% off, more if soft. Our DFT code gives the force constants, or VASP the forces on displaced atoms, from which our own scripts take them. The scripts impose the crystal's symmetry and the acoustic sum rule, and find the modes.", "caveats": ["The ground state's runs didn't search the filling of the open d or f shell, so a state of lower energy, perhaps with a gap, may have been missed."]}, "notes": ["Our DFT code calculated the vibrations at Γ by perturbation theory in BLYP, for the relaxed crystal, in its magnetic order."], "structure": {"cell": {"a": 6.907, "b": 6.987, "c": 8.925, "beta": 106.06}, "sites": [["K", "2a", 0.2289, 0, 0.4318], ["Eu", "2a", 0.2692, 0.9716, 0.944], ["Ge", "2a", 0.2712, 0.5218, 0.1777], ["S", "2a", 0.0706, 0.5888, 0.9365], ["S", "2a", 0.0673, 0.5273, 0.3337], ["S", "2a", 0.4881, 0.2503, 0.776], ["S", "2a", 0.4594, 0.253, 0.1985]], "relaxed_in": "BLYP", "starting_structure": "a measured one from the Crystallography Open Database"}, "values": {"lowest_optical_vibration_at_Γ_in_cm⁻¹": 40, "highest_vibration_at_Γ_without_the_longitudinal_shift_in_cm⁻¹": 363}, "notes_on_the_results": {"notes": ["Optical vibrations at Γ in cm⁻¹, each with the element that has the largest share of its kinetic energy: 40 (85% K), 48 (89% K), 58 (82% K), 58 (85% K), 62 (55% Eu), 66 (53% Eu), 66 (42% Eu), 75 (65% S), 78 (44% S), 87 (47% Ge), 92 (81% K), 94 (87% K), 98 (58% S), 100 (47% S), 101 (38% Eu), 109 (72% S), 113 (89% S), 117 (43% Eu), 121 (62% S), 131 (83% S), 142 (96% S), 158 (86% S), 164 (85% S), 171 (93% S), 175 (85% S), 195 (83% S), 196 (93% S), 198 (84% S), 204 (80% S), 208 (90% S), 215 (95% S), 327 (91% S), 329 (89% S), 338 (78% S), 339 (77% S), 344 (68% S), 345 (68% S), 362 (68% S), 363 (67% S).", "Each element's frequency in cm⁻¹, if one of its atoms moved in every primitive cell, all in step, with the other atoms held, as a root mean square over sites and directions: K 68, Eu 89, Ge 219 and S 216. The root mean square of all the frequencies at Γ, with the three acoustic ones as zero, is 188 cm⁻¹."]}, "run_times": {"this_calculation": ["Our DFT code, BLYP DFPT Γ-point phonons with their ground state (14 atoms, 200 k-points, spin-polarised): 2.3 h on 16 vCPUs (Intel Xeon)."]}}